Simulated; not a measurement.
{"formula": "Ag2ZrF6", "space_group": "P4_2/mnm", "property": "spin–orbit splittings at the band edges", "method": {"name": "r²SCAN with spin–orbit coupling", "program": "dft", "known_error": "In our tests on 11 semiconductors with no atom heavier than tellurium, r²SCAN's split-off energies were typically 5% under the measured ones (in Carrier and Wei, arXiv:cond-mat/0403409), while its gaps are usually too narrow, and its spin splittings have had only one test against measurement (Sakano et al., arXiv:1205.3005)."}, "notes": ["The bands, and so the gap, were made self-consistent with spin–orbit coupling, with no atom moved.", "The crystal has an inversion, which with time reversal keeps every level twofold, so no band's spins are split.", "The remaining notes are on the crystal's structure and ground state.", "r²SCAN puts Cu's and Ag's filled d levels too high, so such a compound's gap is typically 1 to 2 eV too narrow, and can close."], "caution": "The crystal's structure or ground state is in some doubt; see the notes after the results.", "structure": {"cell": {"a": 5.303, "c": 10.72}, "sites": [["Ag", "4e", 0, 0, 0.337], ["Zr", "2a", 0, 0, 0], ["F", "4f", 0.2686, 0.2686, 0], ["F", "8j", 0.3159, 0.3159, 0.3622]], "relaxed_in": "r²SCAN", "starting_structure": "a calculated one from the Alexandria database"}, "values": {"r²SCAN_gap_without_the_coupling_eV": 2.82, "r²SCAN_gap_with_the_coupling_eV": 2.75, "valence_top_at": "Γ", "conduction_bottom_at": "Γ", "valence_spin_splitting_meV": 0, "valence_spin_splitting_coefficient_α_eV_Å": 0, "conduction_spin_splitting_meV": 0, "conduction_spin_splitting_coefficient_α_eV_Å": 0}, "ground_state": {"method": "r²SCAN", "program": "dft", "energy_above_hull_meV_per_atom": 53, "magnetic_order": "none"}, "notes_on_the_results": {"notes": ["Without the coupling, neither edge is a threefold level that lies clear of the other bands, so no split-off energy is given.", "The remaining notes are on the crystal's structure and ground state.", "The crystal lies 53 meV per atom above another structure of this formula, one built by analogy with a form of K₂ZrF₆, in space group C2/c."]}, "run_times": {"this_property": ["r²SCAN+SOC single point with band energies (18 atoms, 36 k-points, with a search for the band edges over many further k-points): 12 s on 16 vCPUs (AMD EPYC)."]}}